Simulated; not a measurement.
{"material": "amorphous Y₀.₈Al₀.₂O₁.₅ on Si₃Ge", "family": "amorphous insulators on silicon, germanium and other cubic channels", "design": {"channel": "Si3Ge", "host": "Y", "guest": "Al", "share": 0.2, "nitrogen": 0}, "what": "one periodic stack of amorphous Y₀.₈Al₀.₂O₁.₅ and Si₃Ge(001), with two interfaces", "formula": "Al9Y37Ge24O85Si64", "method": "A stack is periodic, with two abrupt interfaces on Si₃Ge(001), and has no native oxide, interlayer, hydrogen or fixed charge. The insulator has just enough extra anions to take the electrons of the faces' cut bonds. The channel is an unstrained, ordered cell of eight atoms, and not a random alloy. The insulator was melted and quenched between the faces by the learned potential PET-MAD, with every mass set to 25 u, under restraints that keep the channel whole, its back bonds free of anions, the anions apart and the film unpolarised. Then r²SCAN relaxed it for up to about eight steps at one k-point, with the channel's inner planes held, and lined up the two sides by the potentials at their atoms. The insulator's edges are medians over 6 cells of the glass alone, which PET-MAD quenched and r²SCAN relaxed. They are from PBE0 with 1/ε∞ of exact exchange, in one snapshot of PET-MAD's zero-point and 300 K vibrations. The channel's edges are HSE06's at r²SCAN's lattice, with the valence edge raised as spin–orbit coupling raises r²SCAN's. The code is our DFT code, but for the channel's lattice and spin–orbit shift and the glass's ε∞, which are VASP's.", "check_against_measurements": {"summary": "This method failed its check, against internal photoemission from one group on 12 channels and photoemission from seven groups on silicon. Between channels, a change in the insulator's conduction edge over the channel's valence edge was 0.68 eV off (root mean square), where 0.5 was allowed and predicting no change gives 0.70. A change of insulator was 0.69 eV off for electrons, against 0.64, and 0.87 for holes, against 0.92. Without silica, both were about twice as far off as predicting no change. Against internal photoemission, the conduction edges of insulators other than silica lay 0.5 eV too low on silicon, on average, and 0.5 eV too high on germanium. Barriers for holes were 0.7 eV too high on average, and Al₂O₃'s and HfO₂'s on silicon 0.9 to 2.3 eV too high. Nine of the alloy channels weren't compared, SiGe among them. The channel's gap, which the barrier for electrons subtracts, is unchecked, as are the density, the permittivity and the bonds.", "properties": {}}, "caveats": ["The potential feels no long-range field, and it sets where the ions near the interface end up, and so the interface's dipole. Melting eight pairs again in r²SCAN moved their mean barriers by up to 0.7 eV, and the standard errors leave that out.", "A stack has a gap if r²SCAN gives it over 0.3 eV at its one k-point. The others are averaged in, and the mean is unsound if they are the majority.", "By our own rule, a cell is partly crystallised if its cations' strongest Bragg peak is over half a perfect crystal's. Glassy ones have 0.15 to 0.4 of it, and some lie between.", "The hybrid's gaps of these glasses can miss those of real films by about 2 eV either way. Silica's is 9.9 eV against a measured 8.9 (Afanas'ev and Stesmans, 2000)."], "against_photoemission": "This very pair wasn't compared. In the check's Y₂O₃ on Si, the insulator's conduction edge over the channel's valence edge is 0.13 eV below the median of 2 series of measurements (whose values span 0.4 eV), and the barrier for holes is 0.14 eV below the median of 2 series of measurements (whose values span 0.8 eV). This design may miss by another amount.", "this_stack": {"electron_barrier_ev": 2.55, "hole_barrier_ev": 2.628, "r2scan_gap_at_one_k_point_ev": 0.848}, "mean_of_all_stacks": {"electron_barrier_ev": 2.164, "hole_barrier_ev": 3.016, "percent_with_a_gap": 90.0}, "partly_crystallised": false, "strongest_bragg_peak_of_the_cations": 0.26, "mean_atom_of_the_channel_faces": {"bonds_to_insulator_anions": 2.0, "bonds_to_insulator_cations": 0.0, "bonds_along_the_face": 0.0, "share_with_under_four_bonds": 0.0}, "largest_force_left_ev_angstrom": 0.104, "quench_ps": 13.8, "structure_from_learned_potential": {"lattice_angstrom": [[10.99, 0.0, 0.0], [0.0, 10.99, 0.0], [0.0, 0.0, 31.249]], "sites_fractional": [["Si", 0.9861, 0.9832, 0.4441], ["Si", 0.282, 0.2775, 0.4435], ["Si", 0.02, 0.5092, 0.4383], ["Si", 0.2398, 0.7017, 0.4417], ["Si", 0.5001, 0.02, 0.4422], ["Si", 0.7039, 0.2272, 0.4468], ["Si", 0.4937, 0.4744, 0.4384], ["Si", 0.7722, 0.7909, 0.4491], ["Ge", 0.1306, 0.3702, 0.3963], ["Si", 0.3733, 0.1306, 0.3965], ["Ge", 0.1265, 0.8641, 0.401], ["Si", 0.3818, 0.6143, 0.3951], ["Ge", 0.6237, 0.3616, 0.3942], ["Si", 0.8657, 0.1246, 0.4034], ["Ge", 0.6244, 0.8812, 0.4004], ["Si", 0.872, 0.6318, 0.4029], ["Si", 0.9954, 0.2441, 0.355], ["Ge", 0.2476, 0.9985, 0.3538], ["Si", 0.9961, 0.7477, 0.3541], ["Ge", 0.2512, 0.4988, 0.3501], ["Si", 0.4956, 0.2461, 0.3499], ["Ge", 0.7509, 0.0032, 0.353], ["Si", 0.5026, 0.7499, 0.3538], ["Ge", 0.7514, 0.5026, 0.3543], ["Si", 0.1236, 0.1264, 0.3077], ["Si", 0.3764, 0.3736, 0.3077], ["Si", 0.1236, 0.6264, 0.3077], ["Si", 0.3764, 0.8736, 0.3077], ["Si", 0.6236, 0.1264, 0.3077], ["Si", 0.8764, 0.3736, 0.3077], ["Si", 0.6236, 0.6264, 0.3077], ["Si", 0.8764, 0.8736, 0.3077], ["Si", 0.9986, 0.0014, 0.2647], ["Si", 0.2514, 0.2486, 0.2647], ["Si", 0.9986, 0.5014, 0.2647], ["Si", 0.2514, 0.7486, 0.2647], ["Si", 0.4986, 0.0014, 0.2647], ["Si", 0.7514, 0.2486, 0.2647], ["Si", 0.4986, 0.5014, 0.2647], ["Si", 0.7514, 0.7486, 0.2647], ["Ge", 0.1236, 0.3736, 0.2208], ["Si", 0.3764, 0.1264, 0.2208], ["Ge", 0.1236, 0.8736, 0.2208], ["Si", 0.3764, 0.6264, 0.2208], ["Ge", 0.6236, 0.3736, 0.2208], ["Si", 0.8764, 0.1264, 0.2208], ["Ge", 0.6236, 0.8736, 0.2208], ["Si", 0.8764, 0.6264, 0.2208], ["Si", 0.9986, 0.2486, 0.1758], ["Ge", 0.2514, 0.0014, 0.1758], ["Si", 0.9986, 0.7486, 0.1758], ["Ge", 0.2514, 0.5014, 0.1758], ["Si", 0.4986, 0.2486, 0.1758], ["Ge", 0.7514, 0.0014, 0.1758], ["Si", 0.4986, 0.7486, 0.1758], ["Ge", 0.7514, 0.5014, 0.1758], ["Si", 0.1236, 0.1264, 0.1319], ["Si", 0.3764, 0.3736, 0.1319], ["Si", 0.1236, 0.6264, 0.1319], ["Si", 0.3764, 0.8736, 0.1319], ["Si", 0.6236, 0.1264, 0.1319], ["Si", 0.8764, 0.3736, 0.1319], ["Si", 0.6236, 0.6264, 0.1319], ["Si", 0.8764, 0.8736, 0.1319], ["Si", 0.0018, 0.0018, 0.0886], ["Si", 0.2506, 0.249, 0.0886], ["Si", 0.998, 0.5029, 0.0875], ["Si", 0.2503, 0.7512, 0.0895], ["Si", 0.4986, 0.0027, 0.0866], ["Si", 0.7523, 0.2501, 0.088], ["Si", 0.5066, 0.4966, 0.0918], ["Si", 0.752, 0.7492, 0.0888], ["Ge", 0.1235, 0.3737, 0.0441], ["Si", 0.378, 0.1344, 0.0426], ["Ge", 0.1275, 0.874, 0.0437], ["Si", 0.3896, 0.6292, 0.0526], ["Ge", 0.6322, 0.3828, 0.0446], ["Si", 0.8886, 0.1378, 0.045], ["Ge", 0.6266, 0.8723, 0.0437], ["Si", 0.8768, 0.6305, 0.0432], ["Si", 0.0201, 0.2419, 0.9953], ["Ge", 0.2311, 0.0247, 0.9975], ["Si", 0.9894, 0.7633, 0.9994], ["Ge", 0.2833, 0.4924, 0.0083], ["Si", 0.4877, 0.2811, 0.003], ["Ge", 0.7839, 0.9865, 0.005], ["Si", 0.5164, 0.7244, 0.0037], ["Ge", 0.7406, 0.5237, 0.9943], ["O", 0.6138, 0.9254, 0.5708], ["O", 0.7613, 0.5587, 0.6808], ["O", 0.2603, 0.9293, 0.6403], ["O", 0.2466, 0.5697, 0.9595], ["Al", 0.4208, 0.7351, 0.8285], ["O", 0.0265, 0.1299, 0.5698], ["O", 0.2209, 0.3293, 0.7838], ["O", 0.5227, 0.788, 0.6464], ["O", 0.1131, 0.8193, 0.5378], ["O", 0.939, 0.7628, 0.854], ["O", 0.686, 0.2047, 0.8864], ["Y", 0.6792, 0.9499, 0.6403], ["Y", 0.7602, 0.7599, 0.8223], ["O", 0.5665, 0.4478, 0.7743], ["Y", 0.7162, 0.2172, 0.5553], ["O", 0.5976, 0.1256, 0.4573], ["Al", 0.9601, 0.7964, 0.5253], ["Y", 0.4981, 0.6622, 0.5253], ["O", 0.4921, 0.0507, 0.6554], ["Y", 0.9058, 0.4735, 0.7941], ["O", 0.7714, 0.0695, 0.5174], ["Y", 0.1703, 0.6057, 0.7242], ["O", 0.8325, 0.8714, 0.7654], ["O", 0.294, 0.0526, 0.5602], ["Y", 0.3858, 0.4796, 0.9089], ["O", 0.3961, 0.3873, 0.9817], ["O", 0.4343, 0.2846, 0.719], ["O", 0.1646, 0.6074, 0.607], ["O", 0.9439, 0.6406, 0.5267], ["O", 0.01, 0.0197, 0.8891], ["O", 0.3796, 0.7518, 0.5737], ["O", 0.7801, 0.9631, 0.8492], ["O", 0.0592, 0.0503, 0.4819], ["O", 0.5651, 0.6639, 0.8253], ["O", 0.4709, 0.8868, 0.8405], ["O", 0.5202, 0.4945, 0.652], ["O", 0.9063, 0.8623, 0.4683], ["Y", 0.053, 0.4955, 0.9292], ["Y", 0.6044, 0.0637, 0.8404], ["Y", 0.8232, 0.3466, 0.8873], ["O", 0.2683, 0.0579, 0.7315], ["Y", 0.3688, 0.6106, 0.6255], ["O", 0.3002, 0.7487, 0.7927], ["O", 0.483, 0.4266, 0.8532], ["Al", 0.1681, 0.0054, 0.8901], ["O", 0.1034, 0.9532, 0.7918], ["O", 0.7147, 0.7676, 0.8971], ["O", 0.9845, 0.3132, 0.9525], ["O", 0.3021, 0.7298, 0.4879], ["Y", 0.941, 0.0557, 0.8223], ["Y", 0.3211, 0.9874, 0.7972], ["O", 0.7196, 0.3112, 0.4884], ["O", 0.8561, 0.3791, 0.7298], ["O", 0.2376, 0.9694, 0.9438], ["O", 0.3677, 0.5185, 0.5519], ["Y", 0.8611, 0.2031, 0.6807], ["Y", 0.1031, 0.7648, 0.8168], ["Y", 0.3918, 0.8787, 0.692], ["Al", 0.6004, 0.5079, 0.8246], ["Y", 0.1164, 0.787, 0.6397], ["Al", 0.6376, 0.1223, 0.9308], ["Y", 0.4846, 0.2691, 0.6413], ["O", 0.2249, 0.1171, 0.8558], ["O", 0.8911, 0.8691, 0.9848], ["O", 0.7278, 0.035, 0.699], ["Al", 0.7914, 0.0146, 0.7484], ["O", 0.8614, 0.352, 0.5535], ["O", 0.5654, 0.2181, 0.9665], ["O", 0.9918, 0.4583, 0.8688], ["O", 0.5241, 0.2616, 0.5741], ["Al", 0.9254, 0.019, 0.5896], ["O", 0.0028, 0.5852, 0.6866], ["O", 0.7023, 0.796, 0.4961], ["O", 0.5714, 0.5406, 0.4755], ["O", 0.2865, 0.7085, 0.6794], ["O", 0.3816, 0.6764, 0.8847], ["Al", 0.7282, 0.9252, 0.5323], ["Y", 0.424, 0.9338, 0.5919], ["Y", 0.6652, 0.6481, 0.6289], ["O", 0.6961, 0.1029, 0.7798], ["O", 0.4783, 0.9369, 0.7486], ["Y", 0.2319, 0.2653, 0.716], ["O", 0.544, 0.0136, 0.9094], ["Y", 0.8683, 0.7284, 0.7145], ["O", 0.9271, 0.099, 0.7443], ["O", 0.0875, 0.1757, 0.6778], ["O", 0.4562, 0.1439, 0.8006], ["O", 0.4315, 0.7857, 0.9672], ["Y", 0.1332, 0.2974, 0.8463], ["O", 0.8112, 0.4834, 0.9467], ["O", 0.6084, 0.6246, 0.9815], ["O", 0.9314, 0.3663, 0.6461], ["O", 0.8043, 0.6258, 0.7715], ["O", 0.1426, 0.3961, 0.5527], ["O", 0.6596, 0.2639, 0.679], ["Y", 0.172, 0.0982, 0.6167], ["O", 0.4237, 0.9627, 0.481], ["Y", 0.0224, 0.2681, 0.5191], ["O", 0.1172, 0.1351, 0.9867], ["Y", 0.1141, 0.4149, 0.6252], ["O", 0.0654, 0.8022, 0.709], ["Y", 0.8733, 0.8793, 0.9067], ["O", 0.067, 0.5895, 0.7832], ["O", 0.1312, 0.6014, 0.4581], ["Y", 0.2324, 0.958, 0.5051], ["Y", 0.0835, 0.9972, 0.7208], ["O", 0.2, 0.853, 0.8736], ["O", 0.217, 0.4049, 0.8973], ["O", 0.2849, 0.2794, 0.6181], ["O", 0.3882, 0.3794, 0.4599], ["Al", 0.8943, 0.4707, 0.6851], ["Y", 0.548, 0.1121, 0.7298], ["O", 0.7859, 0.7913, 0.6543], ["Y", 0.3414, 0.3203, 0.5466], ["O", 0.8705, 0.8876, 0.5597], ["Y", 0.1742, 0.6106, 0.5367], ["O", 0.2145, 0.4442, 0.6864], ["O", 0.9604, 0.428, 0.4758], ["Y", 0.6305, 0.4342, 0.7105], ["O", 0.0466, 0.7117, 0.9547], ["O", 0.8009, 0.0988, 0.6131], ["O", 0.0159, 0.9595, 0.6318], ["O", 0.2322, 0.2322, 0.4899], ["O", 0.7607, 0.0394, 0.9527], ["O", 0.7465, 0.4702, 0.8415], ["Y", 0.4181, 0.3298, 0.7935], ["O", 0.6583, 0.6, 0.5615], ["Y", 0.5386, 0.8222, 0.9047], ["Y", 0.7954, 0.5022, 0.5169], ["Y", 0.2494, 0.7645, 0.9322], ["O", 0.9416, 0.2493, 0.8349]]}, "structure_after_r2scan": {"lattice_angstrom": [[10.99, 0.0, 0.0], [0.0, 10.99, 0.0], [0.0, 0.0, 31.249]], "sites_fractional": [["Si", 0.9838, 0.9879, 0.4409], ["Si", 0.2827, 0.276, 0.4419], ["Si", 0.022, 0.5129, 0.4385], ["Si", 0.2464, 0.7, 0.4405], ["Si", 0.496, 0.0249, 0.4395], ["Si", 0.7063, 0.2273, 0.4444], ["Si", 0.4908, 0.4769, 0.4359], ["Si", 0.7719, 0.7897, 0.4467], ["Ge", 0.1278, 0.3704, 0.3966], ["Si", 0.3727, 0.1335, 0.3936], ["Ge", 0.1313, 0.8661, 0.4021], ["Si", 0.3812, 0.6149, 0.3924], ["Ge", 0.6254, 0.3647, 0.3934], ["Si", 0.8632, 0.1238, 0.401], ["Ge", 0.6213, 0.8807, 0.4002], ["Si", 0.8741, 0.6327, 0.4022], ["Si", 0.995, 0.2442, 0.3542], ["Ge", 0.2476, 0.9985, 0.3528], ["Si", 0.9992, 0.7502, 0.3541], ["Ge", 0.2497, 0.4965, 0.3494], ["Si", 0.4981, 0.2488, 0.3489], ["Ge", 0.7481, 0.0016, 0.3519], ["Si", 0.5024, 0.7502, 0.3526], ["Ge", 0.7533, 0.5043, 0.3536], ["Si", 0.1236, 0.1264, 0.3077], ["Si", 0.3764, 0.3736, 0.3077], ["Si", 0.1236, 0.6264, 0.3077], ["Si", 0.3764, 0.8736, 0.3077], ["Si", 0.6236, 0.1264, 0.3077], ["Si", 0.8764, 0.3736, 0.3077], ["Si", 0.6236, 0.6264, 0.3077], ["Si", 0.8764, 0.8736, 0.3077], ["Si", 0.9986, 0.0014, 0.2647], ["Si", 0.2514, 0.2486, 0.2647], ["Si", 0.9986, 0.5014, 0.2647], ["Si", 0.2514, 0.7486, 0.2647], ["Si", 0.4986, 0.0014, 0.2647], ["Si", 0.7514, 0.2486, 0.2647], ["Si", 0.4986, 0.5014, 0.2647], ["Si", 0.7514, 0.7486, 0.2647], ["Ge", 0.1236, 0.3736, 0.2208], ["Si", 0.3764, 0.1264, 0.2208], ["Ge", 0.1236, 0.8736, 0.2208], ["Si", 0.3764, 0.6264, 0.2208], ["Ge", 0.6236, 0.3736, 0.2208], ["Si", 0.8764, 0.1264, 0.2208], ["Ge", 0.6236, 0.8736, 0.2208], ["Si", 0.8764, 0.6264, 0.2208], ["Si", 0.9986, 0.2486, 0.1758], ["Ge", 0.2514, 0.0014, 0.1758], ["Si", 0.9986, 0.7486, 0.1758], ["Ge", 0.2514, 0.5014, 0.1758], ["Si", 0.4986, 0.2486, 0.1758], ["Ge", 0.7514, 0.0014, 0.1758], ["Si", 0.4986, 0.7486, 0.1758], ["Ge", 0.7514, 0.5014, 0.1758], ["Si", 0.1236, 0.1264, 0.1319], ["Si", 0.3764, 0.3736, 0.1319], ["Si", 0.1236, 0.6264, 0.1319], ["Si", 0.3764, 0.8736, 0.1319], ["Si", 0.6236, 0.1264, 0.1319], ["Si", 0.8764, 0.3736, 0.1319], ["Si", 0.6236, 0.6264, 0.1319], ["Si", 0.8764, 0.8736, 0.1319], ["Si", 0.0013, 0.0009, 0.0878], ["Si", 0.2489, 0.2483, 0.0878], ["Si", 0.9974, 0.5019, 0.0875], ["Si", 0.2494, 0.7513, 0.089], ["Si", 0.497, 0.0025, 0.0864], ["Si", 0.7522, 0.2494, 0.0873], ["Si", 0.5071, 0.4955, 0.0914], ["Si", 0.7496, 0.7505, 0.0888], ["Ge", 0.1174, 0.3702, 0.0428], ["Si", 0.3744, 0.1311, 0.041], ["Ge", 0.1237, 0.8709, 0.0416], ["Si", 0.3856, 0.6253, 0.0522], ["Ge", 0.6289, 0.3787, 0.0431], ["Si", 0.8842, 0.1322, 0.0431], ["Ge", 0.6205, 0.8697, 0.0429], ["Si", 0.8733, 0.6288, 0.0439], ["Si", 0.0151, 0.2359, 0.9935], ["Ge", 0.2251, 0.0231, 0.9956], ["Si", 0.9796, 0.7611, 0.9985], ["Ge", 0.2767, 0.4893, 0.0085], ["Si", 0.4826, 0.2784, 0.0011], ["Ge", 0.7757, 0.9817, 0.0034], ["Si", 0.5107, 0.7195, 0.0029], ["Ge", 0.7367, 0.5245, 0.9947], ["O", 0.611, 0.8877, 0.5719], ["O", 0.7739, 0.5488, 0.6754], ["O", 0.256, 0.9172, 0.6385], ["O", 0.2337, 0.5638, 0.9597], ["Al", 0.3984, 0.7152, 0.8284], ["O", 0.031, 0.1183, 0.5671], ["O", 0.204, 0.3252, 0.7843], ["O", 0.5074, 0.7701, 0.6445], ["O", 0.1208, 0.8303, 0.5245], ["O", 0.9151, 0.744, 0.8513], ["O", 0.683, 0.195, 0.8841], ["Y", 0.6762, 0.9446, 0.6403], ["Y", 0.7364, 0.7472, 0.8199], ["O", 0.5614, 0.4239, 0.7755], ["Y", 0.7112, 0.2157, 0.5552], ["O", 0.5941, 0.1315, 0.4524], ["Al", 0.9664, 0.7994, 0.5202], ["Y", 0.5021, 0.6554, 0.5258], ["O", 0.4913, 0.0292, 0.6566], ["Y", 0.8899, 0.4657, 0.7955], ["O", 0.7383, 0.0599, 0.5183], ["Y", 0.1711, 0.5987, 0.7282], ["O", 0.8125, 0.8545, 0.7626], ["O", 0.2996, 0.0636, 0.563], ["Y", 0.3731, 0.4722, 0.9095], ["O", 0.3894, 0.3856, 0.9812], ["O", 0.4157, 0.2687, 0.7185], ["O", 0.1689, 0.6115, 0.6056], ["O", 0.9466, 0.6448, 0.524], ["O", 0.993, 0.0055, 0.889], ["O", 0.365, 0.7457, 0.5699], ["O", 0.768, 0.952, 0.8457], ["O", 0.0449, 0.0691, 0.478], ["O", 0.5442, 0.6486, 0.8218], ["O", 0.4437, 0.8707, 0.8381], ["O", 0.5228, 0.4951, 0.6547], ["O", 0.9027, 0.8674, 0.4642], ["Y", 0.0405, 0.4905, 0.9305], ["Y", 0.596, 0.0584, 0.8387], ["Y", 0.8135, 0.3429, 0.889], ["O", 0.2572, 0.0448, 0.7318], ["Y", 0.3715, 0.6173, 0.6272], ["O", 0.2752, 0.7007, 0.7927], ["O", 0.4658, 0.417, 0.853], ["Al", 0.1514, 0.9934, 0.89], ["O", 0.0908, 0.9446, 0.7937], ["O", 0.6892, 0.7633, 0.8922], ["O", 0.9712, 0.304, 0.9505], ["O", 0.324, 0.7064, 0.4844], ["Y", 0.9284, 0.0543, 0.8233], ["Y", 0.3094, 0.9882, 0.7984], ["O", 0.7272, 0.3062, 0.487], ["O", 0.8638, 0.3775, 0.7279], ["O", 0.2302, 0.9626, 0.942], ["O", 0.3758, 0.5114, 0.5549], ["Y", 0.8574, 0.1981, 0.6827], ["Y", 0.0831, 0.7569, 0.8168], ["Y", 0.3845, 0.8741, 0.6927], ["Al", 0.5858, 0.4944, 0.825], ["Y", 0.1064, 0.7726, 0.6438], ["Al", 0.625, 0.1178, 0.9285], ["Y", 0.4825, 0.293, 0.6458], ["O", 0.2045, 0.1064, 0.8549], ["O", 0.88, 0.8633, 0.982], ["O", 0.7254, 0.0347, 0.6979], ["Al", 0.7798, 0.0026, 0.7482], ["O", 0.8626, 0.3494, 0.5534], ["O", 0.555, 0.2228, 0.9616], ["O", 0.9827, 0.4558, 0.8684], ["O", 0.5251, 0.2627, 0.5783], ["Al", 0.9253, 0.0121, 0.5881], ["O", 0.0124, 0.5822, 0.679], ["O", 0.7037, 0.7865, 0.4936], ["O", 0.5682, 0.5408, 0.4735], ["O", 0.2785, 0.7022, 0.682], ["O", 0.3656, 0.6664, 0.8851], ["Al", 0.7217, 0.911, 0.5327], ["Y", 0.4179, 0.9231, 0.5919], ["Y", 0.6663, 0.6429, 0.6283], ["O", 0.685, 0.0953, 0.7783], ["O", 0.47, 0.9317, 0.7495], ["Y", 0.2167, 0.2564, 0.7162], ["O", 0.5277, 0.0138, 0.9058], ["Y", 0.8659, 0.7097, 0.7166], ["O", 0.9159, 0.088, 0.7472], ["O", 0.0751, 0.1568, 0.6797], ["O", 0.443, 0.1378, 0.8013], ["O", 0.4225, 0.778, 0.9665], ["Y", 0.1209, 0.2922, 0.848], ["O", 0.8089, 0.485, 0.9467], ["O", 0.6061, 0.6241, 0.9801], ["O", 0.9423, 0.3527, 0.6451], ["O", 0.7651, 0.5992, 0.7661], ["O", 0.1475, 0.3923, 0.5526], ["O", 0.6552, 0.2688, 0.6831], ["Y", 0.168, 0.0891, 0.6187], ["O", 0.4119, 0.9751, 0.4778], ["Y", 0.0202, 0.2724, 0.5202], ["O", 0.117, 0.1364, 0.981], ["Y", 0.1196, 0.4209, 0.6245], ["O", 0.0581, 0.794, 0.7119], ["Y", 0.8549, 0.8637, 0.9041], ["O", 0.0229, 0.5997, 0.7753], ["O", 0.134, 0.6046, 0.4564], ["Y", 0.2251, 0.9996, 0.5044], ["Y", 0.0718, 0.9864, 0.7235], ["O", 0.1803, 0.8395, 0.874], ["O", 0.204, 0.3979, 0.8984], ["O", 0.2797, 0.2784, 0.6211], ["O", 0.3848, 0.3817, 0.4561], ["Al", 0.9069, 0.4637, 0.6817], ["Y", 0.5399, 0.1074, 0.7283], ["O", 0.7779, 0.786, 0.658], ["Y", 0.3406, 0.3118, 0.5505], ["O", 0.8735, 0.8872, 0.5548], ["Y", 0.1948, 0.6241, 0.5365], ["O", 0.2104, 0.4374, 0.6892], ["O", 0.9648, 0.4297, 0.4758], ["Y", 0.6512, 0.4435, 0.716], ["O", 0.0328, 0.7054, 0.9535], ["O", 0.799, 0.0905, 0.6111], ["O", 0.0138, 0.9458, 0.6287], ["O", 0.2419, 0.2211, 0.4886], ["O", 0.7421, 0.0286, 0.951], ["O", 0.7327, 0.4659, 0.8433], ["Y", 0.4031, 0.322, 0.7928], ["O", 0.6636, 0.591, 0.5615], ["Y", 0.5158, 0.8215, 0.9032], ["Y", 0.8013, 0.5032, 0.5175], ["Y", 0.2354, 0.7571, 0.9334], ["O", 0.9288, 0.2491, 0.8346]]}, "definitions": "The barrier for holes is the channel's valence edge less the insulator's, and that for electrons is the insulator's conduction edge less the channel's. By our own rule, the glass's valence edge passes over one filled level for every 20 anions, which in oxides usually puts it 0.2 to 0.7 eV under the highest, and with nitrogen can put it further. Its conduction edge passes over up to as many empty levels that are spread over fewer than ten atoms.", "run_times": ["r²SCAN and HSE06 on the channel's crystal in our DFT code (8 atoms): 120 s on 16 vCPUs (Intel Xeon).", "melt, quench and vibrations of the glass with PET-MAD, 6 runs (100 atoms): 1,628 to 1,835 s each on 4 vCPUs (AMD EPYC, Intel Xeon).", "r²SCAN relaxation of the glass in our DFT code, 6 runs (100 atoms): 88 to 340 s each on 16 vCPUs (AMD EPYC, Intel Xeon).", "levels of the glass in our DFT code, once with HSE06 and twice with dielectric-dependent PBE0, 6 runs (100 atoms): 212 to 380 s each on 16 vCPUs (AMD EPYC, Intel Xeon).", "melt and quench of the insulator on the channel with PET-MAD, 10 runs (219 atoms): 680 to 1,261 s each on 16 vCPUs (AMD EPYC, Intel Xeon).", "r²SCAN relaxation of the stack in our DFT code, 10 runs (219 atoms): 130 to 404 s each on 16 vCPUs (AMD EPYC, Intel Xeon)."]}